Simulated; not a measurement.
{"formula": "C24H16Cd2N18", "space_group": "P-1", "property": "band gap under pressure", "method": {"name": "r²SCAN+rVV10, from cells of slightly less and more volume with the shape and atoms relaxed, at 0 K", "program": "dft", "known_error": "In our tests of r²SCAN on nine mostly stiff crystals without moments, the gap's dE/d ln V was on average 1.0 eV from the measured one and its dE/dP 7 meV per GPa, though a soft crystal's error per GPa can be many times that."}, "notes": ["The remaining notes are on the crystal's structure and ground state.", "r²SCAN makes azides too stable beside N₂. So an azide can seem stable though the real one would release energy by giving off N₂.", "The gap in r²SCAN+rVV10 is typically 20 to 30% too narrow, by our tests."], "caution": "Some of these results are doubtful; see the notes after them.", "structure": {"cell": {"a": 7.874, "b": 8.635, "c": 9.943, "alpha": 76.7, "beta": 73.88, "gamma": 82.66}, "sites": [["Cd", "2i", 0.2061, 0.3725, 0.469], ["C", "2i", 0.0326, 0.1047, 0.3708], ["C", "2i", 0.0871, 0.1962, 0.1014], ["C", "2i", 0.0951, 0.2191, 0.2337], ["C", "2i", 0.1069, -0.0018, 0.5879], ["C", "2i", 0.1613, 0.3052, 0.9789], ["C", "2i", 0.2493, 0.4444, 0.1268], ["C", "2i", 0.2441, 0.4317, 0.9915], ["C", "2i", 0.2418, 0.007, 0.6643], ["C", "2i", 0.2983, 0.8764, 0.7567], ["C", "2i", 0.4475, 0.1605, 0.6871], ["C", "2i", 0.4317, 0.8921, 0.818], ["C", "2i", 0.4915, 0.9633, 0.2172], ["N", "2i", 0.0811, 0.6422, 0.3884], ["N", "2i", 0.1066, 0.7282, 0.2734], ["N", "2i", 0.1306, 0.0985, 0.4617], ["N", "2i", 0.1328, 0.8131, 0.1619], ["N", "2i", 0.1765, 0.3415, 0.2446], ["N", "2i", 0.2357, 0.5277, 0.6402], ["N", "2i", 0.3168, 0.1474, 0.6299], ["N", "2i", 0.3786, 0.5441, 0.646], ["N", "2i", 0.4821, 0.4414, 0.3379], ["H", "2i", 0.0281, 0.0935, 0.0936], ["H", "2i", 0.1537, 0.291, 0.8754], ["H", "2i", 0.2388, 0.7643, 0.779], ["H", "2i", 0.3165, 0.5384, 0.1419], ["H", "2i", 0.307, 0.5176, 0.8991], ["H", "2i", 0.3858, 0.945, 0.1732], ["H", "2i", 0.4756, 0.7919, 0.8913], ["H", "2i", 0.5062, 0.2746, 0.6557]], "relaxed_in": "r²SCAN+rVV10", "starting_structure": "a measured one from the Crystallography Open Database"}, "values": {"gap_slope_with_pressure_meV_per_GPa": null, "gap_slope_with_log_volume_eV": null, "least_direct_gap_slope_with_log_volume_eV": null, "hydrostatic_bulk_modulus_GPa": null}, "ground_state": {"method": "r²SCAN+rVV10", "program": "dft", "energy_above_hull_meV_per_atom": 294, "band_gap_eV": 1.89, "magnetic_order": "none"}, "notes_on_the_results": {"notes": ["Under pressure the structure rearranges, with atoms moving by up to 0.13 Å, so the numbers that follow may be far off, and don't count as results. With 2% less and more volume (steps of 0.02 in ln V), and the shape and atoms relaxed, the pressure changes by +0.27 and −0.21 GPa, which is a bulk modulus of 12.1 GPa. Each 1% of volume changes a by 0.30%, b by 0.41% and c by 0.28%, and the angles too. The r²SCAN+rVV10 gap changes by −10 meV when squeezed and by +8 meV when stretched, so dE/d ln V is 0.45 eV and dE/dP is −37.3 meV per GPa. The least direct gap changes by +10 meV when squeezed and by −12 meV when stretched, so its dE/d ln V is −0.56 eV and its dE/dP is 46.0 meV per GPa.", "The remaining notes are on the crystal's structure and ground state.", "Its volume ends 6% smaller than in the measured structure from which it began. The calculation leaves out thermal and zero-point expansion."]}, "run_times": {"this_property": ["r²SCAN+rVV10 relaxation in a fixed cell, 11 runs (60 atoms, 75 k-points): from 28 s (1 step) to 2.8 min (10 steps) on 16 vCPUs (AMD EPYC), summing to 19 min.", "r²SCAN+rVV10 single point with band energies, 3 runs (60 atoms, 18 k-points): from 20 s (bands at 66 k-points) to 26 s (bands at 63 k-points) on 16 vCPUs (AMD EPYC), summing to 67 s.", "Together these used 5.2 vCPU-hours."]}}